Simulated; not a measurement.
{"formula": "Ho2Ni2In", "space_group": "Cmmm", "property": "surface energy and work function", "of": {"face": "(1 1 0)", "termination": "Ho, with Ni at 0.60 Å beneath it as cut"}, "method": {"name": "r²SCAN on a slab", "program": "our DFT code", "known_error": "In our r²SCAN tests, work functions were 0.2 eV too low on average and up to 0.7 (37 faces of 16 crystals), and five elements' mean surface energies within 21% of measurement; compounds' are untested."}, "notes": ["The slab has no spin, so any moment that Ni would take up at the face is left out.", "The surface stress is rough: in our test on one face of a metal, it went from 0.8 to 1.9 N/m with the mesh and the thickness.", "The cut breaks 15.1 Ho–In (3.29 Å), 15.1 Ho–Ni (2.78 Å) and 3.8 Ni–Ni (2.40 Å) bonds per nm², for the two new faces together.", "The slab is bare and stoichiometric. A learned potential (PET-OMat) chose its cut and starting positions, from which r²SCAN relaxed it. A reconstruction may have been missed, and no other thickness was tried.", "The remaining notes are on the crystal's structure and ground state.", "Ho is calculated as trivalent, with its 4f electrons held in the core, so their moment and levels are left out. Its PAW file is pslibrary's, regenerated with an added f projector that was set by agreement with VASP."], "caution": "The crystal's structure or ground state is in some doubt; see the notes after the results.", "structure": {"cell": {"a": 3.867, "b": 14.139, "c": 3.619}, "sites": [["Ho", "4i", 0, 0.1387, 0], ["Ni", "4j", 0, 0.3005, 0.5], ["In", "2c", 0.5, 0, 0.5]], "relaxed_in": "r²SCAN", "starting_structure": "a calculated one from the Materials Project", "slab": {"atoms": 20, "thickness_A": 14.9, "surface_cell": {"a": 3.62, "b": 7.33, "gamma": 90.0}}}, "values": {"surface_energy_J_per_m2": 1.52, "work_function_eV": 3.14, "tensile_surface_stress_averaged_over_directions_N_per_m": 1.5, "outer_atoms_move_out_from_slab_middle_A": {"Ho": -0.12}}, "ground_state": {"method": "r²SCAN", "program": "our DFT code", "energy_above_hull_meV_per_atom": 0, "magnetic_order_without_4f_moments": "none"}, "notes_on_the_results": {"notes": ["The remaining notes are on the crystal's structure and ground state.", "Learned potentials relaxed some other structures of this formula and put them higher, and DFT didn't calculate them, so one may still be lower."]}, "run_times": {"this_property": ["The learned potential PET-OMat, first guess at the structure, which DFT may not use (5 atoms): 7 s on 4 vCPUs (AMD EPYC).", "The learned potential PET-OMat, screening and relaxations of candidate slabs, 3 runs (at most 112 atoms): from 30 s (1 face) to 2.1 min (12 faces) on 16 vCPUs (AMD EPYC), summing to 3.1 min.", "Our DFT code, r²SCAN relaxation in a fixed cell, 4 runs (cell with vacuum): from 18 s (10 atoms, 100 k-points, 5 steps) to 49 s (20 atoms, 50 k-points, 4 steps) on 16 vCPUs (AMD EPYC), summing to 2.5 min.", "Our DFT code, r²SCAN single point, 4 runs: from 39 s (5 atoms, 2,016 k-points) to 85 s (10 atoms, 210 k-points, cell with vacuum) on 4 vCPUs (AMD EPYC), summing to 3.9 min.", "Our DFT code, r²SCAN single point, 4 runs: from 32 s (10 atoms, 1,008 k-points) to 72 s (20 atoms, 112 k-points, cell with vacuum) on 16 vCPUs (AMD EPYC), summing to 3.8 min.", "Together these used 2.8 vCPU-hours.", "These runs were for 4 cuts of its faces together."]}}